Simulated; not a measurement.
{"formula": "Hg7InS6Cl5", "space_group": "P-1", "property": "orbital make-up of the electronic states", "method": {"name": "r²SCAN+rVV10, with Löwdin's projections of the states", "program": "our DFT code", "known_error": "In our tests on 61 crystals, our DFT code and VASP agreed within 0.05 eV on a centre and 1 point on a share nine times in ten, but another choice of orbitals often changes a share by 10 to 60% of itself, and typically moves a centre by 0.1 eV, or by 0.3 for an early metal's d and 0.7 for a metal's p."}, "notes": ["Our DFT code projects the states on free atoms' orbitals, made orthogonal by Löwdin's method, and our own script averages over energy, so counts and shares are approximate.", "A shell's centre is the mean energy of the middle 80% of its filled states, over all its element's atoms, and its marks are the means around their 10% and 90% points. Its count includes its share of the bonds, so a formally empty shell has one too.", "Energies are from the valence-band top, and states are counted down to −17 eV. A shell may have gaps between its marks, so its centre is a mean and needn't be a level. Weight in a distant band can pull a mark far out, and the centre too.", "The shares of the highest filled and the lowest empty state are means over any states that are degenerate with them. Those within 0.3 eV can differ, since a flatter band nearby can outweigh that state.", "These states are calculated without spin–orbit coupling, which would split Hg 5d and In 5p.", "The remaining notes are on the crystal's structure and ground state.", "The gap in r²SCAN+rVV10 is typically 20 to 30% too narrow, by our tests."], "caution": "Some of these results are doubtful; see the notes after them.", "structure": {"cell": {"a": 7.41, "b": 10.382, "c": 13.747, "alpha": 108.74, "beta": 104.99, "gamma": 93.9}, "sites": [["Hg", "1a", 0, 0, 0], ["Hg", "1h", 0.5, 0.5, 0.5], ["Hg", "2i", 0.0277, 0.3893, 0.663], ["Hg", "2i", 0.2147, 0.368, 0.9444], ["Hg", "2i", 0.2887, 0.1239, 0.5617], ["Hg", "2i", 0.3125, 0.7139, 0.9404], ["Hg", "2i", 0.3703, 0.9571, 0.23], ["Hg", "2i", 0.3762, 0.4589, 0.2306], ["In", "2i", 0.1185, 0.8624, 0.6763], ["S", "2i", 0.0432, 0.4995, 0.8512], ["S", "2i", 0.1292, 0.2899, 0.5064], ["S", "2i", 0.1307, 0.8324, 0.0657], ["S", "2i", 0.3609, 0.6249, 0.3924], ["S", "2i", 0.3672, 0.2696, 0.0732], ["S", "2i", 0.396, 0.9311, 0.6015], ["Cl", "2i", 0.0261, 0.9215, 0.3282], ["Cl", "2i", 0.1372, 0.2059, 0.2489], ["Cl", "2i", 0.2611, 0.6454, 0.6687], ["Cl", "2i", 0.3226, 0.9748, 0.8674], ["Cl", "2i", 0.4829, 0.3191, 0.8301]], "relaxed_in": "r²SCAN+rVV10", "starting_structure": "a measured one from the Crystallography Open Database"}, "values": {"filled_shells": {"Hg 5d": {"electrons_per_atom": 9.9, "centre_eV": -6.07, "lower_mark_eV": -7.0, "upper_mark_eV": -4.9}, "In 5s": {"electrons_per_atom": 0.9, "centre_eV": -6.67, "lower_mark_eV": -14.7, "upper_mark_eV": -4.0}, "In 5p": {"electrons_per_atom": 1.5, "centre_eV": null, "lower_mark_eV": null, "upper_mark_eV": -2.3}, "S 3p": {"electrons_per_atom": 4.8, "centre_eV": -2.43, "lower_mark_eV": null, "upper_mark_eV": -0.6}, "Cl 3p": {"electrons_per_atom": 5.6, "centre_eV": -2.05, "lower_mark_eV": -4.2, "upper_mark_eV": -0.9}}, "shares_within_0.3_eV_of_the_valence_band_top_percent": {"S 3p": 79, "Hg 5d": 9, "Cl 3p": 6, "the rest": 5}, "shares_within_0.3_eV_of_the_conduction_band_bottom_percent": {"S 3p": 28, "In 5s": 7, "Hg 5d": 6, "Cl 3p": 4, "the rest": 55}, "shares_of_the_highest_filled_state_percent": {"S 3p": 81, "Hg 5d": 9, "Cl 3p": 4, "the rest": 6}, "shares_of_the_lowest_empty_state_percent": {"S 3p": 27, "In 5s": 8, "Hg 5d": 7, "Cl 3p": 2, "the rest": 55}}, "ground_state": {"method": "r²SCAN+rVV10", "program": "our DFT code", "energy_above_hull_meV_per_atom": 0, "magnetic_order": "none"}, "notes_on_the_results": {"notes": ["Part of In 5p lies far down, among the s bands, which pull its lower mark down to −14.7 eV, and can pull its centre too, which comes out at −7.56 eV, so neither is given as a value.", "Part of S 3p lies far down, among the s bands, which pull its lower mark down to −6.4 eV, so that isn't given as a value.", "The rest of the states lies in shells that aren't named, such as most elements' outer s, or in no orbital, as between the atoms. At the conduction-band bottom it is so large that the named shells are a poor description. Most metals' empty p shells aren't projected on, so their neighbours' counts and shares take in part of that weight."]}, "run_times": {"this_property": ["Our DFT code, r²SCAN+rVV10 single point with density of states (38 atoms, 36 k-points, 240-point k-mesh for the density of states): 7.3 min on 16 vCPUs (AMD EPYC)."]}}